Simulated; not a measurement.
{"formula": "Ti2AuZn6", "space_group": "Cmmm", "property": "plasma frequency and Fermi velocity", "method": {"name": "r²SCAN", "program": "The DFT code and BoltzTraP2 26.3.1", "known_error": "In our tests on 28 metals, its plasma frequencies missed the measured ones by 13% in the median and were mostly too high, most of all in the magnets Fe and FeSn, at 1.7 and 2.6 times the measured."}, "notes": ["BoltzTraP2 interpolated the bands from 2293 irreducible k-points. The sums over the Fermi surface are at 300 K, without spin–orbit coupling. The plasma frequency is Drude's, unscreened. All electrons are taken to have one mean free path λ, which isn't calculated. Correlations that make electrons heavier are left out.", "These are the figures of the magnetic order that is given, and can change much with that order."], "caution": "The crystal's structure or ground state is in some doubt; see the notes after the results.", "structure": {"cell": {"a": 6.52, "b": 10.686, "c": 3.959}, "sites": [["Ti", "4i", 0, 0.2875, 0], ["Au", "2c", 0.5, 0, 0.5], ["Zn", "4g", 0.2075, 0, 0], ["Zn", "8q", 0.1881, 0.1453, 0.5]], "relaxed_in": "r²SCAN", "starting_structure": "a calculated one from the Alexandria database"}, "values": {"plasma_frequency_eV": 2.91, "rms_fermi_velocity_1e5_m_per_s": 3.34, "resistivity_times_mean_free_path_1e-16_ohm_m2": 21.7, "lowest_plasma_frequency_eV": 2.15, "highest_plasma_frequency_eV": 3.34, "resistivity_times_mean_free_path_along_best_axis_1e-16_ohm_m2": 15.7, "resistivity_times_mean_free_path_along_worst_axis_1e-16_ohm_m2": 33.3}, "ground_state": {"method": "r²SCAN", "program": "dft", "energy_above_hull_meV_per_atom": 95, "magnetic_order": "antiferromagnetic", "kind_of_order_is_decided_in_this_method": false}, "notes_on_the_results": {"notes": ["The plasma frequency is 3.34 eV along c, 3.10 along b and 2.15 along a, with a root mean square of 2.91. On their own k-mesh, these sums have 0.45 states per eV and atom at the Fermi level.", "The resistivity times λ is 15.7 × 10⁻¹⁶ Ω m² along c, 22.2 along b and 33.3 along a, with a harmonic mean of 21.7.", "The remaining notes are on the crystal's structure and ground state.", "The magnetic order is undecided, since the lowest states are too close to rank with confidence. Only some starts reach its moments, and DFT often gives such a metal moments that the real one lacks, so this one's may not be real."]}, "run_times": {"this_property": ["r²SCAN single point with band energies, 13 runs (18 atoms, 384 k-points, spin-polarised): from 32 s (bands at 54 k-points) to 2.8 min (bands at 320 k-points) on 16 vCPUs, summing to 18 min.", "BoltzTraP2, band interpolation and Boltzmann transport, 5 runs (18 atoms): from 4 s (18 bands, 54 irreducible k-points) to 43 s (20 bands, 2,293 irreducible k-points) on 4 vCPUs (AMD EPYC), summing to 72 s.", "Together these used 4.9 vCPU-hours."]}}